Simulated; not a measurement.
{"formula": "Ti3CoN", "space_group": "Cmcm", "property": "magnetic ground state among collinear orders", "method": {"name": "r²SCAN", "program": "dft", "known_error": "On metals of V to Ni other than oxides and halides in our tests, it told rightly whether a magnet has a net moment or is an antiferromagnet in 82 of 96, made strong magnets' net moments 14% too large on average, and gave moments to 13 of 22 that have no magnetic order. Its competing phases and elements may have used any of our builds. Put on one zero, their energies agreed within 0.13 meV per atom in nine of ten, but about one magnetic run in fifty ended in another state."}, "notes": ["The moments are spins alone, and a site's is that within a sphere whose radius is about 0.4 of its atom's shortest bond.", "A label such as Ti1 counts that element's sites, in the structure's order.", "Plain r²SCAN's moments in the antiferromagnetic metals that we tested were about right where the measured ones are large, but 1 to 2 μB too high where those are about 2 μB or less. Plain r²SCAN also gives moments, small or large, to many metals that have no magnetic order."], "caution": "Some of these results are doubtful; see the notes after them.", "values": {"magnetic_order": "antiferromagnetic", "kind_of_order_is_decided_in_this_method": false, "net_moment_μB_per_formula_unit": 0.0, "site_moments_μB": {"Ti1": [0.06, -0.06], "Ti2": [0.05, -0.05], "Co": [0.82, -0.82]}, "list_of_orders": [{"order": "the ground state's order (spins opposed in none of the Co–Co pairs at 3.00 Å, all at 4.31 Å and none at 5.42 Å)", "energy_meV_per_magnetic_atom": -2.1}, {"order": "spins opposed in none of the Co–Co pairs at 3.00 Å, half at 4.31 Å and none at 5.42 Å", "energy_meV_per_magnetic_atom": -1.7}, {"order": "spins opposed in none of the Co–Co pairs at 3.00 Å, all at 4.31 Å and all at 5.42 Å", "energy_meV_per_magnetic_atom": -1.5}, {"order": "parallel spins", "energy_meV_per_magnetic_atom": 0}, {"order": "spins opposed in all of the Co–Co pairs at 3.00 Å, half at 4.31 Å and half at 5.42 Å (0.5 μB on Co)", "energy_meV_per_magnetic_atom": 37}]}, "structure": {"cell": {"a": 2.988, "b": 10.444, "c": 8.079}, "sites": [["Ti", "4c", 0, 0.0596, 0.25], ["Ti", "8f", 0, 0.3691, 0.0607], ["Co", "4c", 0, 0.7469, 0.25], ["N", "4a", 0, 0, 0]], "relaxed_in": "r²SCAN", "starting_structure": "a calculated one from the Alexandria database"}, "ground_state": {"method": "r²SCAN", "program": "dft", "energy_above_hull_meV_per_atom": 34}, "notes_on_the_results": {"notes": ["By their coarse meshes of k-points, the list's energies can be several meV off.", "The magnetic order is undecided, since the lowest states are too close to rank with confidence. One of them has a net moment of 0.5 μB per formula unit, and the values are for another. Spins are parallel out to 2.99 Å, and opposed in all of the Co–Co pairs at 4.31 Å and in none at 5.43 Å. The spins form alternating (001) layers, 4.0 Å apart.", "This is the lowest state found from 12 collinear starts. The list's distances and energies, per Co, are from rougher runs with fewer k-points, on the structure relaxed from parallel spins. With the two compared states relaxed and with the full k-points, this state lies 2.9 meV per Co below parallel spins. The list leaves out further states, from +3.4 up."]}}